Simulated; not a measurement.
{"formula": "ScZr3C4", "space_group": "P2/c", "property": "orbital make-up of the electronic states", "method": {"name": "r²SCAN, with Löwdin's projections of the states", "program": "our DFT code", "known_error": "In our tests on 61 crystals, our DFT code and VASP agreed within 0.05 eV on a centre and 1 point on a share nine times in ten, but another choice of orbitals often changes a share by 10 to 60% of itself, and typically moves a centre by 0.1 eV, or by 0.3 for an early metal's d and 0.7 for a metal's p."}, "notes": ["Our DFT code projects the states on free atoms' orbitals, made orthogonal by Löwdin's method, and our own script averages over energy, so counts and shares are approximate.", "A shell's centre is the mean energy of the middle 80% of its filled states, over all its element's atoms, and its marks are the means around their 10% and 90% points. Its count includes its share of the bonds, so a formally empty shell has one too.", "Energies are from the Fermi level, and states are counted down to −17 eV. A shell may have gaps between its marks, so its centre is a mean and needn't be a level. Weight in a distant band can pull a mark far out, and the centre too.", "Densities of states are of both spins, and are converged to about 5%, except beside narrow peaks and in dips. Those at the Fermi level are averaged over about 0.1 eV, so beside a steep edge they take in its tail.", "The rest of the states lies in shells that aren't named, such as most elements' outer s, or in no orbital, as between the atoms. Most metals' empty p shells aren't projected on, so their neighbours' counts and shares take in part of that weight.", "The d shell of Sc is wide enough to take in part of the neighbours' states, so its weight in the filled states and at the Fermi level can be too high."], "values": {"filled_shells": {"Sc 3d": {"electrons_per_atom": 1.7, "centre_eV": null, "lower_mark_eV": null, "upper_mark_eV": -0.4}, "Zr 4d": {"electrons_per_atom": 2.7, "centre_eV": null, "lower_mark_eV": null, "upper_mark_eV": -0.9}, "C 2p": {"electrons_per_atom": 3.3, "centre_eV": -1.92, "lower_mark_eV": -3.5, "upper_mark_eV": -0.6}}, "states_at_the_fermi_level_per_eV_per_atom": 0.29, "mean_states_per_eV_per_atom_in_ranges_from_the_fermi_level": {"−1.5 to 0 eV": 0.61, "−0.3 to 0 eV": 0.36, "0 to 0.3 eV": 0.25, "0 to 1.5 eV": 0.15}, "shares_at_the_fermi_level_percent": {"C 2p": 67, "Zr 4d": 20, "Sc 3d": 9, "the rest": 3}, "states_at_the_fermi_level_per_eV_per_atom_of_its_element": {"Sc 3d": 0.21, "Zr 4d": 0.16, "C 2p": 0.39}}, "structure": {"cell": {"a": 5.759, "b": 6.65, "c": 5.762, "beta": 109.52}, "sites": [["Sc", "2e", 0, 0.1241, 0.25], ["Zr", "2e", 0, 0.6265, 0.25], ["Zr", "2f", 0.5, 0.3736, 0.25], ["Zr", "2f", 0.5, 0.8764, 0.25], ["C", "4g", 0.2502, 0.3766, 0.5019], ["C", "4g", 0.2538, 0.1271, 0.9989]], "relaxed_in": "r²SCAN", "starting_structure": "a calculated one from the Alexandria database"}, "ground_state": {"method": "r²SCAN", "program": "our DFT code", "energy_above_hull_meV_per_atom": 53, "magnetic_order": "none"}, "notes_on_the_results": {"notes": ["Part of Sc 3d lies far down, among the s bands, which pull its lower mark down to −7.9 eV, and can pull its centre too, which comes out at −2.00 eV, so neither is given as a value.", "Part of Zr 4d lies far down, among the s bands, which pull its lower mark down to −8.9 eV, and can pull its centre too, which comes out at −2.73 eV, so neither is given as a value.", "Within 1.5 eV of the Fermi level the density of states, per eV and atom and averaged over about 0.1 eV, is highest (1.24) at the lower end of that range. Within 1.5 eV of the Fermi level it is lowest (0.10) at +0.75 eV."]}, "run_times": {"this_property": ["Our DFT code, r²SCAN single point with density of states (16 atoms, 294 k-points, 1,440-point k-mesh for the density of states): 49 s on 16 vCPUs (AMD EPYC)."]}}